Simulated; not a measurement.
{"formula": "HgGa2Se2", "space_group": "R-3m", "property": "band gap under pressure", "method": {"name": "r²SCAN+rVV10, from cells of slightly less and more volume with the shape and atoms relaxed, at 0 K", "program": "dft", "known_error": "In our tests of r²SCAN on nine mostly stiff crystals without moments, the gap's dE/d ln V was on average 1.0 eV from the measured one and its dE/dP 7 meV per GPa, though a soft crystal's error per GPa can be many times that."}, "notes": ["Its molecules, chains or layers are only weakly bound to one another, so the modulus, and any slope per GPa, is rough.", "The slopes leave out spin–orbit coupling, which can change them.", "The remaining notes are on the crystal's structure and ground state.", "The gap in r²SCAN+rVV10 is typically 20 to 30% too narrow, by our tests."], "values": {"gap_slope_with_pressure_meV_per_GPa": null, "gap_slope_with_log_volume_eV": null, "least_direct_gap_slope_with_log_volume_eV": 1.3, "hydrostatic_bulk_modulus_GPa": 23.1}, "structure": {"cell": {"a": 3.741, "c": 32.622}, "sites": [["Hg", "3a", 0, 0, 0], ["Ga", "6c", 0, 0, 0.4628], ["Se", "6c", 0, 0, 0.2396]], "relaxed_in": "r²SCAN+rVV10", "starting_structure": "a calculated one from the Alexandria database"}, "ground_state": {"method": "r²SCAN+rVV10", "program": "dft", "energy_above_hull_meV_per_atom": 48, "band_gap_eV": 1.44, "band_gap_with_spin_orbit_eV": 1.36, "magnetic_order": "none"}, "notes_on_the_results": {"notes": ["With 2% less and more volume (steps of 0.02 in ln V), and the shape and atoms relaxed, the pressure changes by +0.50 and −0.43 GPa, which is a bulk modulus of 23.1 GPa. Each 1% of volume changes a by 0.16% and c by 0.67%.", "The r²SCAN+rVV10 gap changes by −150 meV when squeezed and by +62 meV when stretched. Those make no single slope, as the bottom of the conduction bands moves to another k-point when stretched. The squeezed side alone gives a dE/d ln V of 7.51 eV and the stretched side 3.09, and neither counts as a result.", "The least direct gap changes by −28 meV when squeezed and by +24 meV when stretched, so its dE/d ln V is 1.30 eV and its dE/dP is −56.1 meV per GPa.", "The remaining notes are on the crystal's structure and ground state.", "The crystal's relaxation began in space group C2/m with 5 atoms in the primitive cell, and ended within 0.03 Å of the higher symmetry of space group R-3m."]}, "run_times": {"this_property": ["r²SCAN+rVV10 relaxation in a fixed cell, 7 runs (5 atoms, 300 k-points): from 5 s (1 step) to 37 s (5 steps) on 16 vCPUs (AMD EPYC), summing to 1.7 min.", "r²SCAN+rVV10 single point with band energies, 3 runs (5 atoms, 72 k-points): from 6 s (bands at 60 k-points) to 12 s (bands at 42 k-points) on 4 vCPUs (AMD EPYC), summing to 24 s.", "Together these used 28 vCPU-minutes."]}}